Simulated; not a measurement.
{"formula": "AuIn5S8", "space_group": "F-43m", "property": "Mössbauer parameters", "of": {"nucleus": "197Au"}, "method": {"name": "r²SCAN", "program": "dft", "known_error": "In our tests on ten salts, and no alloy, its splittings missed the measured ones by 0.4 mm/s on average, and by as much where they were small."}, "notes": ["The parameters are for atoms at rest. They are calculated with harder PAW data than usual. Velocities are for the γ ray of 77.3 keV.", "The line was fitted to shifts from −1.47 to +2.45 mm/s, so one outside that range may be further off.", "The values leave out spin–orbit coupling.", "The remaining notes are on the crystal's structure and ground state.", "The ground state's two gaps alone don't show whether spin–orbit coupling has inverted the bands."], "caution": "The crystal's structure or ground state is in some doubt; see the notes after the results.", "structure": {"cell": {"a": 10.857}, "sites": [["Au", "4a", 0, 0, 0], ["In", "4c", 0.25, 0.25, 0.25], ["In", "16e", 0.6305, 0.6305, 0.6305], ["S", "16e", 0.3838, 0.3838, 0.3838], ["S", "16e", 0.8684, 0.8684, 0.8684]], "relaxed_in": "r²SCAN", "starting_structure": "a calculated one from the Alexandria database"}, "values": {"sites": {"Au": {"isomer_shift_mm_per_s": null, "quadrupole_splitting_mm_per_s": 0}}}, "ground_state": {"method": "r²SCAN", "program": "dft", "energy_above_hull_meV_per_atom": 22, "magnetic_order": "none"}, "notes_on_the_results": {"notes": ["At Au the isomer shift comes out as −2.75 mm/s.", "By Löwdin's projections, Au's d orbitals hold 9.75 electrons. These counts move charge from anions to cations, so they compare only between sites with like neighbours, and to about 0.03 electron.", "The isomer shift is against a source in Pt, from the density at the nucleus by a straight line that is fitted to the measured shifts of 12 sites. It misses those by nearly a fifth of their range, so the shift isn't given as a value.", "The remaining notes are on the crystal's structure and ground state.", "In r²SCAN, a gap as narrow as this crystal's is often half the real one, or less."]}, "run_times": {"this_property": ["r²SCAN single point with electric field gradients (14 atoms, 5×5×5 k-mesh, 800 eV cutoff): 31 s on 4 vCPUs (AMD EPYC).", "r²SCAN single point (14 atoms, 5×5×5 k-mesh): 11 s on 4 vCPUs (AMD EPYC).", "Together these used 2.8 vCPU-minutes."]}}